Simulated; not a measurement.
{"formula": "Ca2Rh5GaB2", "space_group": "P4/mbm", "property": "relaxed structure and formation energy", "method": {"name": "r²SCAN", "program": "dft", "known_error": "On alloys and other crystals with few anions or none in our tests, it missed measured formation enthalpies by 0.05 eV per atom and volumes by 1.5% on average. Its competing phases and elements may have used any of our builds. Put on one zero, their energies agreed within 0.13 meV per atom in nine of ten, but about one magnetic run in fifty ended in another state."}, "notes": ["A learned potential took the relaxation's first steps, and DFT finished it. No distortion of lower symmetry was looked for, except any that an order of spins or orbitals brings, so the crystal may be unstable against one.", "The hull is built from a list of measured and predicted phases of these elements, in the same method. Most of those were relaxed by a learned potential and then loosely by DFT, which in a few left the potential's cell as it was.", "In our tests the cohesive energies of 22 transition metals missed by 0.4 eV per atom on average, and a compound carries its elements' errors in proportion.", "The states at the Fermi level are averaged over about 0.1 eV.", "A label such as Rh1 counts that element's sites, in the structure's order.", "Our list of phases has no other structure of this formula, so none was compared."], "values": {"formation_energy_eV_per_atom": -0.68, "energy_above_hull_meV_per_atom": 3, "cohesive_energy_eV_per_atom": 5.34, "band_gap_eV": 0.0, "states_at_fermi_level_per_eV_per_atom": 0.28, "unenhanced_sommerfeld_coefficient_mJ_per_K2_per_mol_of_atoms": 0.65, "density_g_per_cm3": 8.25, "volume_Å3_per_atom": 13.8, "magnetic_order": "none", "dimensions_of_bonding": 3, "is_polar": false, "nearest_neighbours_Å": {"Rh–B": 2.19, "Rh–Ga": 2.67, "Ca–B": 2.72}, "neighbours": {"Ca": "3 B (1 at 2.72 and 2 at 2.93 Å), 10 Rh (2 at 2.83, 4 at 2.90 and 4 at 2.96 Å) and 2 Ca at 2.98 Å", "Rh1": "4 B at 2.25 Å, 6 Rh (4 at 2.78 and 2 at 2.98 Å) and 4 Ca at 2.83 Å", "Rh2": "2 B at 2.19 Å (86° apart), 2 Ga at 2.67 Å, 6 Rh at 2.78 to 3.13 Å and 4 Ca (2 at 2.90 and 2 at 2.96 Å)", "Ga": "8 Rh at 2.67 Å and 2 Ga at 2.98 Å", "B": "6 Rh (4 at 2.19 and 2 at 2.25 Å) and 3 Ca (1 at 2.72 and 2 at 2.93 Å)"}, "shortest_distances_of_other_pairs_Å": {"Ca–Ga": 3.54}, "lowest_mixture_of_other_formulas": [{"formula": "CaRh3B2", "space_group": "P6/mmm", "share_of_atoms": 0.6, "formation_energy_eV_per_atom": -0.687, "structure_is_from": "the Materials Project"}, {"formula": "CaRh2Ga", "space_group": "P6_3/mmc", "share_of_atoms": 0.4, "formation_energy_eV_per_atom": -0.677, "structure_is_by_analogy": true}], "energy_above_that_mixture_meV_per_atom": 3}, "structure": {"cell": {"a": 9.619, "c": 2.984}, "sites": [["Ca", "4g", 0.1765, 0.6765, 0], ["Rh", "2c", 0, 0.5, 0.5], ["Rh", "8j", 0.0687, 0.2194, 0.5], ["Ga", "2a", 0, 0, 0], ["B", "4g", 0.3764, 0.8764, 0]], "relaxed_in": "r²SCAN", "before_relaxation": {"source": "a calculated one from the Alexandria database", "space_group": "P4/mbm", "cell": {"a": 9.709, "c": 3.002}, "sites": [["Ca", "4g", 0.1771, 0.6771, 0], ["Rh", "2c", 0, 0.5, 0.5], ["Rh", "8j", 0.0683, 0.2195, 0.5], ["Ga", "2a", 0, 0, 0], ["B", "4g", 0.3769, 0.8769, 0]]}}, "notes_on_the_results": {"notes": ["The formation energy is relative to fcc Ca, fcc Rh, α-Ga and α-rhombohedral B.", "The relaxed crystal is itself among the listed phases, one from Alexandria.", "No lower state came from starting with parallel spins.", "Its electrons could fill whole bands, but these overlap the next by at least 1.23 eV."]}, "run_times": {"relaxation_and_ground_state": ["The learned potential PET-MAD, first guess at the structure, which DFT may not use (20 atoms): 10 s on 4 vCPUs (AMD EPYC).", "r²SCAN single point, 4 runs (20 atoms): from 14 s (112 k-points, spin-polarised, light settings) to 31 s (32 k-points, spin-polarised) on 4 vCPUs, summing to 87 s.", "r²SCAN single point (20 atoms, 324 k-points): 32 s on 16 vCPUs (Intel Xeon).", "r²SCAN relaxation (20 atoms, 144 k-points, 4 steps): 28 s on 16 vCPUs (Intel Xeon).", "r²SCAN single point with band energies (20 atoms, 144 k-points, bands at 114 k-points): 44 s on 16 vCPUs (Intel Xeon).", "Together these used 34 vCPU-minutes."]}}